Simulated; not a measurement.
{"formula": "TiV6Mo3", "space_group": "P2_1/m", "property": "plasma frequency and Fermi velocity", "method": {"name": "r²SCAN", "program": "The DFT code and BoltzTraP2 26.3.1", "known_error": "In our tests on 28 metals, its plasma frequencies missed the measured ones by 13% in the median and were mostly too high, most of all in the magnets Fe and FeSn, at 1.7 and 2.6 times the measured."}, "notes": ["BoltzTraP2 interpolated the bands from 11484 irreducible k-points. The sums over the Fermi surface are at 300 K, without spin–orbit coupling. The plasma frequency is Drude's, unscreened. All electrons are taken to have one mean free path λ, which isn't calculated. Correlations that make electrons heavier are left out.", "These are the figures of the magnetic order that is given, and can change much with that order.", "The remaining notes are on the crystal's structure and ground state.", "r²SCAN can give a metal moments that are too large, or that the real one lacks, and can choose the wrong order."], "structure": {"cell": {"a": 7.541, "b": 4.286, "c": 9.2, "beta": 105.73}, "sites": [["Ti", "2e", 0.0493, 0.25, 0.3994], ["V", "2e", 0.1619, 0.25, 0.7112], ["V", "2e", 0.3511, 0.25, 0.2986], ["V", "2e", 0.552, 0.25, 0.9011], ["V", "2e", 0.737, 0.25, 0.4954], ["V", "2e", 0.8556, 0.25, 0.7913], ["V", "2e", 0.9468, 0.25, 0.0951], ["Mo", "2e", 0.2448, 0.25, 0.0056], ["Mo", "2e", 0.4514, 0.25, 0.6016], ["Mo", "2e", 0.6513, 0.25, 0.1975]], "relaxed_in": "r²SCAN", "starting_structure": "a calculated one from the Alexandria database"}, "values": {"plasma_frequency_eV": 3.51, "rms_fermi_velocity_1e5_m_per_s": 2.57, "resistivity_times_mean_free_path_1e-16_ohm_m2": 11.7, "lowest_plasma_frequency_eV": 3.16, "highest_plasma_frequency_eV": 3.75, "resistivity_times_mean_free_path_along_best_axis_1e-16_ohm_m2": 10.9, "resistivity_times_mean_free_path_along_worst_axis_1e-16_ohm_m2": 13.7}, "ground_state": {"method": "r²SCAN", "program": "dft", "energy_above_hull_meV_per_atom": 29, "magnetic_order": "antiferromagnetic"}, "notes_on_the_results": {"notes": ["The plasma frequency is 3.75 eV along b, 3.58 at 10° from [10−1] and 3.16 at 2° from [101], with a root mean square of 3.51. On their own k-mesh, these sums have 1.02 states per eV and atom at the Fermi level.", "The resistivity times λ is 10.9 × 10⁻¹⁶ Ω m² along b, 11.0 at 15° from [10−1] and 13.7 at 3° from [101], with a harmonic mean of 11.7."]}, "run_times": {"this_property": ["r²SCAN single point with band energies, 57 runs (20 atoms, 320 k-points, spin-polarised): from 2.1 min (bands at 80 k-points) to 7.6 min (bands at 359 k-points) on 16 vCPUs, summing to 3.9 h.", "BoltzTraP2, band interpolation and Boltzmann transport, 4 runs (20 atoms, 34 bands): from 7 s (80 irreducible k-points) to 15 s (1,408 irreducible k-points) on 4 vCPUs (AMD EPYC), summing to 37 s.", "BoltzTraP2, band interpolation and Boltzmann transport, 2 runs (20 atoms, 34 bands): 69 s (4,061 irreducible k-points) and 7.5 min (11,484 irreducible k-points) on 32 vCPUs (AMD EPYC).", "Together these used 66 vCPU-hours."]}}